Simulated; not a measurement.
{"formula": "Sr2Zr7O16", "space_group": "R-3", "property": "Seebeck coefficient against doping and temperature", "of": {"carriers": "holes"}, "method": {"name": "Boltzmann equation at a constant relaxation time, on HSE06's bands with spin–orbit coupling, as our own script fitted them to its levels and r²SCAN's", "program": "The DFT code and BoltzTraP2 26.3.1", "known_error": "In our only tests with gaps over 1 eV in r²SCAN, on three oxides and TiCoSb, whose gaps reach 2.2 eV, it fell short of all 14 measured coefficients, typically by a third. Our checks add no k-points between the lines that a note describes, so a value can occasionally be off by several times what they show, above all where many bands cross near an edge, as in a supercell."}, "notes": ["Each mass is that of one parabolic band with as many holes and the same conductivity or Seebeck coefficient.", "While one sign of carrier conducts, the coefficient depends on how the relaxation time changes with energy, and not on its length. The second set of values has scattering in proportion to the density of states, which in doped crystals missed measurements by more, nearly always falling short, and sometimes had the wrong sign.", "Doping only moves the Fermi level in the static crystal's bands, which is crude at 10²¹ per cm³. Phonon drag and polarons are left out, and whether the crystal can be so doped or so heated isn't calculated.", "The remaining notes are on the crystal's structure and ground state.", "The gap in r²SCAN is typically 20 to 30% too narrow, by our tests."], "caution": "Some of these results are doubtful; see the notes after them.", "values": {"net_doping_per_cm3": [1e+18, 1e+19, 1e+20, 1e+21], "seebeck_coefficient_microvolt_per_K": {"300 K": [652, 454, 257, 75], "600 K": [720, 521, 324, 135], "900 K": [768, 570, 372, 182]}, "seebeck_coefficient_with_scattering_by_density_of_states_microvolt_per_K": {"300 K": [634, 436, 242, 62], "600 K": [693, 494, 296, 95], "900 K": [725, 527, 328, 128]}, "seebeck_coefficient_by_axis_microvolt_per_K": {"a": {"300 K": [655, 456, 259, 74], "600 K": [715, 516, 318, 124], "900 K": [756, 558, 360, 166]}, "c": {"300 K": [589, 391, 197, 148], "600 K": [836, 639, 450, 309], "900 K": [914, 716, 518, 320]}}, "conductivity_over_relaxation_time_1e18_per_ohm_m_s": {"300 K": [0.008, 0.08, 0.8, 7.5], "600 K": [0.0072, 0.072, 0.71, 6.5], "900 K": [0.0059, 0.059, 0.58, 5.2]}, "conductivity_over_relaxation_time_by_axis_1e18_per_ohm_m_s": {"a": {"300 K": [0.012, 0.12, 1.2, 11], "600 K": [0.01, 0.1, 1.0, 9.1], "900 K": [0.0081, 0.081, 0.8, 7.0]}, "c": {"300 K": [0.0009, 0.0089, 0.078, 0.41], "600 K": [0.00088, 0.0088, 0.088, 1.1], "900 K": [0.0014, 0.014, 0.14, 1.7]}}, "fermi_level_below_the_valence_band_top_eV": {"300 K": [-0.14, -0.08, -0.01, 0.1], "600 K": [-0.32, -0.2, -0.08, 0.08], "900 K": [-0.53, -0.35, -0.17, 0.03]}, "conductivity_mass_in_electron_masses": {"300 K": [3.5, 3.5, 3.5, 3.8], "600 K": [3.9, 3.9, 3.9, 4.4], "900 K": [4.8, 4.8, 4.8, 5.4]}, "seebeck_mass_in_electron_masses": {"300 K": [3.4, 3.4, 3.3, 2.6], "600 K": [2.9, 2.9, 2.9, 2.6], "900 K": [2.8, 2.8, 2.8, 2.7]}, "highest_power_factor_over_relaxation_time_1e10_W_per_m_K2_s": {"300 K": 6.5, "600 K": 12, "900 K": 17}, "doping_at_that_power_factor_per_cm3": {"300 K": 3e+20, "600 K": 6e+20, "900 K": 1e+21}, "seebeck_coefficient_at_that_power_factor_microvolt_per_K": {"300 K": 167, "600 K": 170, "900 K": 182}, "gap_of_these_bands_eV": 5.67}, "structure": {"cell": {"a": 6.417, "c": 26.833}, "sites": [["Sr", "6c", 0, 0, 0.3335], ["Zr", "3a", 0, 0, 0], ["Zr", "18f", 0.0015, 0.3715, 0.885], ["O", "6c", 0, 0, 0.2367], ["O", "6c", 0, 0, 0.4283], ["O", "18f", 0.0057, 0.2802, 0.9577], ["O", "18f", 0.0135, 0.2898, 0.1367]], "relaxed_in": "r²SCAN", "starting_structure": "a calculated one from the Materials Project"}, "ground_state": {"method": "r²SCAN", "program": "dft", "energy_above_hull_meV_per_atom": 0, "magnetic_order": "none"}, "notes_on_the_results": {"notes": ["The bands are r²SCAN's, corrected by a fit to HSE06's own levels at 34 k-points. Near the edges the fit misses a point that is left out of it by about 4 meV, on average.", "The bands have a gap of 5.67 eV, against a gap of 4.59 eV in r²SCAN with spin–orbit coupling.", "Within 0.3 eV of their top, the valence bands have maxima at the zone-boundary point k = (0, 0, 1.5) (one valley), at Γ (one valley, 0.21 eV lower) and at Γ (one valley, 0.25 eV lower). Here k is in the reciprocal axes of the conventional cell. Valleys with a barrier of under 15 meV between them count as one. Where two bands cross, the interpolation can make the crossing look like a valley.", "The sums count the calculated bands' states within 1.2 eV of the band edges, with BoltzTraP2's limit on the Fermi function's argument (fd._FD_XMAX) set to 60. For the second set, our script finds the mean squared velocity at each energy in bins of 0.005 meV, on up to eight randomly shifted k-meshes.", "BoltzTraP2 interpolated the bands from 594 k-points that symmetry leaves distinct, and misses further points near the edges by about 2 meV. The crystal's lattice planes lie up to 8.9 Å apart, so each k-point near a band edge was put on a line of 16 across the zone, at right angles to those planes. As a check, the sums were repeated with lines of half as many, and with a Fourier series that is smoother from one line to the next, each time with other random shifts. That changes the given tables of Seebeck coefficients and conductivities by 3% or less, with a coefficient's size taken as at least 86 μV/K and at most 500.", "The values without an axis are for grains of all orientations side by side. It can conduct under 5% as well along c as it does at best, so the coefficient there is of little use.", "The highest power factor is sought among the dopings of 10¹⁷ to 10²¹ per cm³ that give the coefficient the carriers' own sign, and leave the Fermi level within 0.5 eV of the gap. At 900 K it is still rising at one of those limits."]}, "run_times": {"this_property": ["r²SCAN+SOC single point with band energies, 14 runs (25 atoms, 32 k-points): from 16 s (bands at 4 k-points) to 4.9 min (bands at 63 k-points) on 16 vCPUs, summing to 19 min.", "Gaussian-process model of a hybrid's correction to the bands, 3 runs: 2 to 4 s each on 4 vCPUs (AMD EPYC), summing to 9 s.", "HSE06+SOC single point with band energies, 4 runs (25 atoms, 16 k-points, light settings): from 1.9 min to 2.3 min (both of those: bands at 9 k-points) on 32 vCPUs (AMD EPYC), summing to 8.1 min.", "BoltzTraP2, band interpolation and Boltzmann transport, 3 runs (25 atoms, 25 bands): from 54 s (594 irreducible k-points) to 56 s (354 irreducible k-points) on 4 vCPUs (Intel Xeon), summing to 2.8 min.", "BoltzTraP2, band interpolation and search for valleys (25 atoms, 25 bands, 159 irreducible k-points): 3 s on 4 vCPUs (Intel Xeon).", "Together these used 9.6 vCPU-hours."]}}